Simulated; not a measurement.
{"formula": "HgCd2S3", "space_group": "Cmc2_1", "property": "Seebeck coefficient against doping and temperature", "of": {"carriers": "electrons"}, "method": {"name": "Boltzmann equation at a constant relaxation time, on HSE06's bands with spin–orbit coupling, as our own script fitted them to its levels and r²SCAN's", "program": "The DFT code and BoltzTraP2 26.3.1", "known_error": "In our only tests with gaps over 1 eV in r²SCAN, on three oxides and TiCoSb, whose gaps reach 2.2 eV, it fell short of all 14 measured coefficients, typically by a third."}, "notes": ["BoltzTraP2 interpolated the bands from 129 k-points that symmetry leaves distinct, and misses further points near the edges by about 1 meV.", "Each mass is that of one parabolic band with as many electrons and the same conductivity or Seebeck coefficient.", "The values without an axis are for grains of all orientations side by side.", "While one sign of carrier conducts, the coefficient depends on how the relaxation time changes with energy, and not on its length. The second set of values has scattering in proportion to the density of states, which in doped crystals missed measurements by more, nearly always falling short, and sometimes had the wrong sign.", "The highest power factor is sought among the dopings of 10¹⁷ to 10²¹ per cm³ that give the coefficient the carriers' own sign, and leave the Fermi level within 0.5 eV of the gap.", "Doping only moves the Fermi level in the static crystal's bands, which is crude at 10²¹ per cm³. Phonon drag and polarons are left out, and whether the crystal can be so doped or so heated isn't calculated.", "The remaining notes are on the crystal's structure and ground state.", "Without spin–orbit coupling, a narrow gap in r²SCAN+rVV10 of a compound of Sb, Te, Hg or Tl can be too wide as well as too narrow."], "caution": "Some of these results are doubtful; see the notes after them.", "structure": {"cell": {"a": 12.447, "b": 7.189, "c": 6.767}, "sites": [["Hg", "4a", 0, 0.1678, 0], ["Cd", "8b", 0.1669, 0.3331, 0.4997], ["S", "4a", 0, 0.1683, 0.6216], ["S", "8b", 0.1679, 0.3351, 0.125]], "relaxed_in": "r²SCAN+rVV10", "starting_structure": "a calculated one from the Alexandria database"}, "values": {"net_doping_per_cm3": [1e+18, 1e+19, 1e+20, 1e+21], "seebeck_coefficient_microvolt_per_K": {"300 K": [-248, -91, -24, null], "600 K": [-339, -158, -49, null], "900 K": [-395, -207, -73, null]}, "seebeck_coefficient_with_scattering_by_density_of_states_microvolt_per_K": {"300 K": [-199, -56, -7, null], "600 K": [-284, -109, -16, null], "900 K": [-335, -150, -27, null]}, "seebeck_coefficient_by_axis_microvolt_per_K": {"a": {"300 K": [-248, -91, -24, null], "600 K": [-338, -158, -49, null], "900 K": [-394, -207, -72, null]}, "b": {"300 K": [-248, -91, -24, null], "600 K": [-339, -158, -49, null], "900 K": [-395, -207, -72, null]}, "c": {"300 K": [-249, -91, -25, null], "600 K": [-340, -159, -49, null], "900 K": [-396, -208, -73, null]}}, "conductivity_over_relaxation_time_1e18_per_ohm_m_s": {"300 K": [0.18, 1.7, 12, null], "600 K": [0.17, 1.6, 12, null], "900 K": [0.16, 1.5, 12, null]}, "conductivity_over_relaxation_time_by_axis_1e18_per_ohm_m_s": {"a": {"300 K": [0.18, 1.7, 12, null], "600 K": [0.17, 1.6, 12, null], "900 K": [0.15, 1.5, 12, null]}, "b": {"300 K": [0.18, 1.7, 12, null], "600 K": [0.17, 1.6, 12, null], "900 K": [0.16, 1.5, 12, null]}, "c": {"300 K": [0.19, 1.8, 13, null], "600 K": [0.18, 1.7, 13, null], "900 K": [0.17, 1.6, 13, null]}}, "undoped_seebeck_coefficient_microvolt_per_K": {"900 K": -656}, "undoped_seebeck_coefficient_with_scattering_by_density_of_states_microvolt_per_K": {"900 K": -880}, "undoped_seebeck_coefficient_by_axis_microvolt_per_K": {"a": {"900 K": -645}, "b": {"900 K": -641}, "c": {"900 K": -681}}, "undoped_conductivity_over_relaxation_time_1e18_per_ohm_m_s": {"900 K": 0.0003}, "undoped_conductivity_over_relaxation_time_by_axis_1e18_per_ohm_m_s": {"a": {"900 K": 0.00029}, "b": {"900 K": 0.00029}, "c": {"900 K": 0.00031}}, "undoped_carriers_of_each_sign_per_cm3": {"900 K": 1600000000000000.0}, "fermi_level_above_the_conduction_band_bottom_eV": {"300 K": [0.0, 0.11, 0.43, null], "600 K": [-0.07, 0.08, 0.42, null], "900 K": [-0.16, 0.04, 0.41, null]}, "conductivity_mass_in_electron_masses": {"300 K": [0.15, 0.16, 0.23, null], "600 K": [0.16, 0.17, 0.23, null], "900 K": [0.18, 0.18, 0.23, null]}, "seebeck_mass_in_electron_masses": {"300 K": [0.14, 0.15, 0.18, null], "600 K": [0.15, 0.15, 0.18, null], "900 K": [0.15, 0.16, 0.18, null]}, "highest_power_factor_over_relaxation_time_1e10_W_per_m_K2_s": {"300 K": 1.5, "600 K": 4.1, "900 K": 7.4}, "doping_at_that_power_factor_per_cm3": {"300 K": 5e+18, "600 K": 1e+19, "900 K": 3e+19}, "seebeck_coefficient_at_that_power_factor_microvolt_per_K": {"300 K": -130, "600 K": -136, "900 K": -135}, "gap_of_these_bands_eV": 1.6}, "ground_state": {"method": "r²SCAN+rVV10", "program": "dft", "energy_above_hull_meV_per_atom": 17, "magnetic_order": "none"}, "notes_on_the_results": {"notes": ["The bands are r²SCAN's, corrected by a fit to HSE06's own levels at 38 k-points. Near the edges the fit misses a point that is left out of it by about 3 meV, on average.", "The bands have a gap of 1.60 eV, against a gap of 1.03 eV in r²SCAN with spin–orbit coupling.", "Within 0.3 eV of their bottom, the conduction bands have minima at Γ (one valley).", "The undoped values hang on the gap, and the coefficient above all on the assumption that electrons and holes have the same relaxation time. At 900 K they hold only for a perfect crystal, since a real one's defects can outnumber so few carriers. At 900 K the coefficient can be tens of μV/K off, since the sums count no state over 18 kT from the Fermi level. At 300 and 600 K the gap is too wide for the sums to give them.", "A null Seebeck coefficient at one doping is where the Fermi level would lie over 0.5 eV beyond the gap, which wasn't calculated."]}, "run_times": {"this_property": ["r²SCAN single point, 2 runs (12 atoms): 9 s (36 k-points) and 24 s (128 k-points) on 4 vCPUs (AMD EPYC).", "r²SCAN single point with band energies, 2 runs (12 atoms, 36 k-points): 11 s (bands at 4 k-points) and 29 s (bands at 55 k-points) on 4 vCPUs (AMD EPYC).", "r²SCAN+SOC single point with band energies, 6 runs (12 atoms, 36 k-points): from 11 s (bands at 4 k-points) to 38 s (bands at 58 k-points) on 16 vCPUs (AMD EPYC), summing to 2.4 min.", "Gaussian-process model of a hybrid's correction to the bands, 3 runs: 1 s each on 4 vCPUs (AMD EPYC), summing to 3 s.", "HSE06+SOC single point with band energies, 4 runs (12 atoms, 3×3×3 k-mesh, light settings): from 1.7 min (bands at 6 k-points) to 1.9 min (bands at 9 k-points) on 32 vCPUs (AMD EPYC), summing to 7.2 min.", "BoltzTraP2, band interpolation and Boltzmann transport (12 atoms, 14 bands, 129 irreducible k-points): 8 s on 4 vCPUs (AMD EPYC).", "BoltzTraP2, band interpolation and search for valleys (12 atoms, 14 bands, 129 irreducible k-points): 6 s on 4 vCPUs (AMD EPYC).", "Together these used 4.5 vCPU-hours."]}}